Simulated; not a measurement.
{"formula": "MgSnVCl6", "space_group": "P-31c", "property": "electric field gradients and quadrupole couplings", "method": {"name": "r²SCAN+U (U = 1 eV on V)", "program": "dft", "known_error": "In our tests on 74 crystals, none a known magnet or with a U, 83 quadrupole couplings lay typically 10% from the measured ones, but small ones can be far off, and in four salts with nearly degenerate d orbitals Fe's Mössbauer splittings were mostly 1.6 to 3 times too large."}, "notes": ["The gradients are for atoms at rest. Vzz is the tensor's principal value of largest size. A coupling is the size of eQVzz/h, for the isotope's tabulated quadrupole moment Q (Stone, IAEA, INDC(NDS)-0833, 2021).", "Spin–orbit coupling is left out, which can move the gradients at and beside Sn. In our tests it moved some heavy elements' by next to nothing, and Bi's in Bi₂Se₃ by over half.", "The gradients are those of the magnetic state, whose order, uneven filling of the orbitals or slight distortion can give a site a gradient or an asymmetry that the structure's symmetry forbids. Where it makes a site's atoms differ, the largest is given. An NQR line leaves out the hyperfine field of that order, which would split it.", "The remaining notes are on the crystal's structure and ground state.", "In our tests on five chlorides and bromides, the gap in r²SCAN with a U was up to 1.5 eV too narrow.", "With spin–orbit coupling a gap in r²SCAN+U is usually too narrow, so it needn't be nearer the real one than the gap without.", "r²SCAN+U can choose the wrong magnetic order, or give one to a crystal that really has none."], "structure": {"cell": {"a": 6.456, "c": 12.286}, "sites": [["Mg", "2c", "1/3", "2/3", 0.25], ["Sn", "2b", 0, 0, 0], ["V", "2d", "2/3", "1/3", 0.25], ["Cl", "12i", 0.0007, 0.3616, 0.6353]], "relaxed_in": "r²SCAN+U (U = 1 eV on V)", "starting_structure": "a calculated one from the Alexandria database"}, "values": {"sites": {"Mg": {"Vzz_1e21_V_per_m2": 0.098, "asymmetry": 0.0, "isotope": "25Mg", "quadrupole_coupling_size_MHz": 0.472, "highest_NQR_line_MHz": 0.142}, "Sn": {"Vzz_1e21_V_per_m2": -1.52, "asymmetry": 0.0}, "V": {"Vzz_1e21_V_per_m2": 0.085, "asymmetry": 0.0, "isotope": "51V", "quadrupole_coupling_size_MHz": 0.107, "highest_NQR_line_MHz": 0.023}, "Cl": {"Vzz_1e21_V_per_m2": -8.42, "asymmetry": 0.61, "Vzz_axis": "at 83° to its shortest bond (to V)", "isotope": "35Cl", "quadrupole_coupling_size_MHz": 16.6, "highest_NQR_line_MHz": 8.81}}}, "ground_state": {"method": "r²SCAN+U", "program": "dft", "energy_above_hull_meV_per_atom": 32, "magnetic_order": "antiferromagnetic"}, "notes_on_the_results": {"notes": ["By Löwdin's projections, Cl's p orbital along the axis of Vzz holds 1.96 electrons, and the two across it 1.82 each on average. These counts move charge from anions to cations, so they compare only between sites with like neighbours, and to about 0.03 electron. In our tests an imbalance of under 0.2 electron followed the gradient poorly."]}, "run_times": {"this_property": ["r²SCAN+U single point with electric field gradients (18 atoms, 108 k-points, spin-polarised): 33 s on 16 vCPUs (Intel Xeon).", "r²SCAN+U single point (18 atoms, 108 k-points, spin-polarised): 44 s on 16 vCPUs (Intel Xeon).", "Together these used 21 vCPU-minutes."]}}